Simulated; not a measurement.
{"material": "HfO2 with N on 6.25% of the anion sites and compensating vacancies on 3.12% of the O sites, stress-free", "series": ["HfO2 with 2n N on anion sites and n anion vacancies, in a cell of 32 formula units, stress-free: the number n changes", "Fluorite oxides with 4 N on anion sites and 2 anion vacancies, in a cell of 32 formula units, stress-free: the host changes"], "method": "Plane-wave PAW DFT in our DFT code, with static nuclei, in a neutral periodic cell of 32 formula units, Hf32O58N4. Structures were searched with the learned potential PET-MAD, which also proposed the steps, and relaxed on r²SCAN+rVV10's forces at the k-point (¼, ¼, ¼). Values in r²SCAN, PBEsol and LDA are each relaxed again in that functional, on its own lattice, and HSE06's are single points on the r²SCAN+rVV10 structures. Energies, gaps and charges are taken on four k-points that include Γ, after a search for lower electronic states, which also tries spin in the main method, and in the others if the gap is narrow. A gap is between the last filled and the first empty level there, a defect's included. The smooth cutoff is centred at 570 eV, or 510 eV in HSE06. The cell's edges are free and its angles held, but for the monoclinic phase's own. The polar phase's long axis is a, its polar and spacer layers alternate along b, and its polar axis is c. Space groups are those of the pure oxides. Each phase was tested for a plateau by relaxing its atoms further, towards 0.001 eV/Å, and then its cell if they moved, and any fall of over 0.5 meV per formula unit was kept. Coordinations are Hoppe's effective ones, with their weighted bond lengths. PET-MAD tried each compensating vacancy or guest anion on each site in turn, separately in each stress-free phase. With several such vacancies that reaches only a few of their arrangements, so a phase's lowest one may lie several to tens of meV per formula unit under the one that is given. The search for the tetragonal phase leans against forms in which Hf and Zr lose their eighth bond, and of two searches for a sevenfold phase, one that keeps it whole is preferred to one that half collapses. Two cells' levels are lined up by the mean electrostatic potential at their O atoms. There is no vibrational, surface or interface energy.", "known_errors": ["The checks against measurements give mean differences, for r²SCAN+rVV10 unless another method is named. Our marks were set beforehand. A value's is in brackets, and changes between compositions or stresses have to be within 50% of their size, with 80% going the right way.", "The polar phase's lattice constants, against measured ones of HfO2 with Ce, Y or Zr and of ZrO2: 0.6% off on 16 values (mark 1%). This met our marks.", "The HSE06 gap, against a film of Hf0.5Zr0.5O2: 6% too high on 1 value (mark 10%). This met our marks.", "The tetragonal phase's energy over the monoclinic's at 0 K, against the heats of that change in hot HfO2 and ZrO2: 28% too high on 2 values (mark 30%); the change is 98% off. This missed our marks.", "Whether the dopants with which one lab found a high remanent polarisation (Y, La, Sr, Ba, Nd, Sm and Er) favour polar over monoclinic HfO2, at 6.25%, more than those with a low one (Al, Ga, In, Mg, Co and Ni): 42 of 42 pairs go the right way. This met our marks. The order within either group wasn't tested.", "Which way HfO2's phases move with more Y, Sr, Ba, Mg or Ce, against experiment: 5 of 6 go the right way. This met our marks. The wrong one is Mg's.", "Other dopants weren't checked, nor the effects of vacancies or strain.", "VASP's r²SCAN+rVV10 differs by 6% on 23 energies (of 36 meV per formula unit on average).", "In undoped crystals, on 33 energies (of 47 meV per formula unit on average), the differences from the RPA are 6% for r²SCAN+rVV10, 33% for r²SCAN, 13% for PBEsol, 35% for LDA and 50% for HSE06.", "A doped cell's stress-free phases are searched twice, the second time harder. So a lower form may remain.", "Another quasi-random arrangement of the dopants changed 84 energies between phases by 24% on average, and 28 meV per formula unit at most."], "doubts": ["Some of these results are doubtful; see the notes after them."], "energy_over_the_polar_phase_meV_per_formula_unit": {"monoclinic (P2₁/c)": {"r²SCAN+rVV10": -51.8, "r²SCAN": -71.4, "PBEsol": -71.0, "LDA": -57.4, "HSE06": -80.7, "methods_agree_on_the_sign": "yes"}, "antipolar orthorhombic (Pbca)": {"r²SCAN+rVV10": -3.1, "r²SCAN": -1.0, "PBEsol": -1.6, "LDA": -0.5, "HSE06": 2.9, "methods_agree_on_the_sign": "no"}, "tetragonal (P4₂/nmc)": {"r²SCAN+rVV10": 19.9, "r²SCAN": 21.9, "PBEsol": 15.4, "LDA": 9.1, "HSE06": 18.0, "methods_agree_on_the_sign": "yes"}, "non-polar orthorhombic (Pbcn)": {"r²SCAN+rVV10": 136.9, "r²SCAN": 93.6, "PBEsol": 124.3, "HSE06": 79.2, "methods_agree_on_the_sign": "yes among these, but there is no value in LDA"}}, "lowest_of_these": {"r²SCAN+rVV10": "monoclinic", "r²SCAN": "monoclinic", "PBEsol": "monoclinic", "LDA": "monoclinic", "HSE06": "monoclinic"}, "changes": {"from": "HfO2, stress-free", "the monoclinic (P2₁/c) phase's energy over the polar phase's, in meV per formula unit": {"r²SCAN+rVV10": -7.6, "r²SCAN": -9.7, "PBEsol": -10.2, "LDA": -7.8, "HSE06": -11.4, "methods_agree_on_the_sign": "yes"}, "the antipolar orthorhombic (Pbca) phase's energy over the polar phase's, in meV per formula unit": {"r²SCAN+rVV10": 16.7, "r²SCAN": 15.0, "PBEsol": 15.1, "LDA": 18.1, "HSE06": 16.3, "methods_agree_on_the_sign": "yes"}, "the tetragonal (P4₂/nmc) phase's energy over the polar phase's, in meV per formula unit": {"r²SCAN+rVV10": -61.4, "r²SCAN": -60.8, "PBEsol": -59.9, "LDA": -59.2, "HSE06": -59.2, "methods_agree_on_the_sign": "yes"}, "the non-polar orthorhombic (Pbcn) phase's energy over the polar phase's, in meV per formula unit": {"r²SCAN+rVV10": 71.0, "r²SCAN": 73.2, "PBEsol": 61.7, "HSE06": 83.3, "methods_agree_on_the_sign": "yes among these, but there is no value in LDA"}, "the polar phase's gap, in eV": {"r²SCAN+rVV10": -1.1, "r²SCAN": -1.1, "PBEsol": -0.97, "LDA": -0.96, "HSE06": -1.31, "methods_agree_on_the_sign": "yes"}, "the polar phase's last filled and first empty levels, in eV": {"HSE06": [0.7, -0.61]}}, "phases": {"polar orthorhombic (Pca2₁)": {"search": "PET-MAD relaxed 331 starts, of which 325 kept this phase, and r²SCAN+rVV10 refined 18.", "r²SCAN+rVV10": {"a_b_c_A": [5.193, 5.042, 5.061], "volume_per_cation_site_A3": 33.13, "by_element": {"Hf": {"coordination": 6.6, "bond_A": 2.132, "bader_charge_e": 2.71}, "O": {"coordination": 3.4, "bond_A": 2.13, "bader_charge_e": -1.37}, "N": {"coordination": 3.7, "bond_A": 2.159, "bader_charge_e": -1.8}}, "mean_anion_shifts_from_fluorite_A": {"tetragonal_along_a": 0.303, "polar_along_c": 0.233, "antipolar_along_c": 0.222}, "rms_shift_from_the_pure_phase_A": 0.17}, "r²SCAN": {"a_b_c_A": [5.211, 5.053, 5.075]}, "PBEsol": {"a_b_c_A": [5.19, 5.041, 5.058]}, "LDA": {"a_b_c_A": [5.142, 5.002, 5.016]}, "gap_eV": {"r²SCAN+rVV10": 3.88, "r²SCAN": 3.88, "PBEsol": 3.41, "LDA": 3.41, "HSE06": 4.83}, "lowest_sites_found": [{"what": "anion vacancy", "bonded_sites": ["Hf", "Hf", "Hf"], "nearest_vacancy_A": 3.0}, {"what": "N", "bonded_sites": ["Hf", "Hf", "Hf"], "nearest_vacancy_A": 2.7}, {"what": "N", "bonded_sites": ["Hf", "Hf", "Hf", "Hf"], "nearest_vacancy_A": 2.5}, {"what": "N", "bonded_sites": ["Hf", "Hf", "Hf", "Hf"], "nearest_vacancy_A": 2.5}, {"what": "N", "bonded_sites": ["Hf", "Hf", "Hf"], "nearest_vacancy_A": 2.7}, {"what": "anion vacancy", "bonded_sites": ["Hf", "Hf", "Hf"], "nearest_vacancy_A": 3.0}]}, "monoclinic (P2₁/c)": {"search": "PET-MAD relaxed 331 starts, of which 331 kept this phase, and r²SCAN+rVV10 refined 14.", "r²SCAN+rVV10": {"a_b_c_A": [5.287, 5.116, 5.17], "angles_deg": [90.0, 90.0, 99.5], "volume_per_cation_site_A3": 34.47, "by_element": {"Hf": {"coordination": 6.6, "bond_A": 2.125, "bader_charge_e": 2.69}, "O": {"coordination": 3.4, "bond_A": 2.127, "bader_charge_e": -1.36}, "N": {"coordination": 3.8, "bond_A": 2.117, "bader_charge_e": -1.76}}}, "r²SCAN": {"a_b_c_A": [5.305, 5.133, 5.177], "angles_deg": [90.0, 90.0, 99.6]}, "PBEsol": {"a_b_c_A": [5.285, 5.117, 5.169], "angles_deg": [90.0, 90.0, 99.7]}, "LDA": {"a_b_c_A": [5.235, 5.071, 5.133], "angles_deg": [90.0, 90.0, 99.7]}, "gap_eV": {"r²SCAN+rVV10": 3.63, "r²SCAN": 3.67, "PBEsol": 3.26, "LDA": 3.19, "HSE06": 4.61}, "last_filled_and_first_empty_levels'_shifts_from_the_polar_phase_eV": {"HSE06": [0.17, -0.05]}, "lowest_sites_found": [{"what": "N", "bonded_sites": ["Hf", "Hf", "Hf", "Hf"], "nearest_vacancy_A": 4.0}, {"what": "anion vacancy", "bonded_sites": ["Hf", "Hf", "Hf"], "nearest_vacancy_A": 5.6}, {"what": "N", "bonded_sites": ["Hf", "Hf", "Hf", "Hf"], "nearest_vacancy_A": 2.5}, {"what": "N", "bonded_sites": ["Hf", "Hf", "Hf", "Hf"], "nearest_vacancy_A": 2.5}, {"what": "anion vacancy", "bonded_sites": ["Hf", "Hf", "Hf"], "nearest_vacancy_A": 5.6}, {"what": "N", "bonded_sites": ["Hf", "Hf", "Hf", "Hf"], "nearest_vacancy_A": 4.0}]}, "antipolar orthorhombic (Pbca)": {"search": "PET-MAD relaxed 331 starts, of which 329 kept this phase, and r²SCAN+rVV10 refined 18.", "r²SCAN+rVV10": {"a_b_c_A": [5.196, 5.009, 5.073], "volume_per_cation_site_A3": 33.01, "by_element": {"Hf": {"coordination": 6.6, "bond_A": 2.131, "bader_charge_e": 2.7}, "N": {"coordination": 3.7, "bond_A": 2.149, "bader_charge_e": -1.78}, "O": {"coordination": 3.4, "bond_A": 2.129, "bader_charge_e": -1.37}}}, "r²SCAN": {"a_b_c_A": [5.207, 5.023, 5.087]}, "PBEsol": {"a_b_c_A": [5.194, 5.007, 5.07]}, "LDA": {"a_b_c_A": [5.152, 4.966, 5.027]}, "gap_eV": {"r²SCAN+rVV10": 3.39, "r²SCAN": 3.44, "PBEsol": 2.97, "LDA": 2.94, "HSE06": 4.27}, "last_filled_and_first_empty_levels'_shifts_from_the_polar_phase_eV": {"HSE06": [0.22, -0.34]}, "lowest_sites_found": [{"what": "N", "bonded_sites": ["Hf", "Hf", "Hf", "Hf"], "nearest_vacancy_A": 2.5}, {"what": "anion vacancy", "bonded_sites": ["Hf", "Hf", "Hf", "Hf"], "nearest_vacancy_A": 2.9}, {"what": "N", "bonded_sites": ["Hf", "Hf", "Hf"], "nearest_vacancy_A": 2.7}, {"what": "N", "bonded_sites": ["Hf", "Hf", "Hf", "Hf"], "nearest_vacancy_A": 3.7}, {"what": "N", "bonded_sites": ["Hf", "Hf", "Hf", "Hf"], "nearest_vacancy_A": 2.5}, {"what": "anion vacancy", "bonded_sites": ["Hf", "Hf", "Hf"], "nearest_vacancy_A": 2.9}]}, "tetragonal (P4₂/nmc)": {"search": "PET-MAD relaxed 331 starts, of which 326 kept this phase, and r²SCAN+rVV10 refined 18.", "r²SCAN+rVV10": {"a_b_c_A": [5.128, 5.078, 5.059], "volume_per_cation_site_A3": 32.94, "by_element": {"Hf": {"coordination": 6.7, "bond_A": 2.143, "bader_charge_e": 2.71}, "O": {"coordination": 3.5, "bond_A": 2.143, "bader_charge_e": -1.37}, "N": {"coordination": 3.9, "bond_A": 2.165, "bader_charge_e": -1.8}}, "rms_shift_from_the_pure_phase_A": 0.28, "share_of_Hf_and_Zr_with_eight_bonds_of_those_that_vacancies_allow": 0.58}, "r²SCAN": {"a_b_c_A": [5.154, 5.093, 5.07]}, "PBEsol": {"a_b_c_A": [5.123, 5.078, 5.058]}, "LDA": {"a_b_c_A": [5.07, 5.033, 5.015]}, "gap_eV": {"r²SCAN+rVV10": 4.25, "r²SCAN": 4.27, "PBEsol": 3.75, "LDA": 3.69, "HSE06": 5.28}, "last_filled_and_first_empty_levels'_shifts_from_the_polar_phase_eV": {"HSE06": [-0.08, 0.37]}, "lowest_sites_found": [{"what": "N", "bonded_sites": ["Hf", "Hf", "Hf", "Hf"], "nearest_vacancy_A": 2.6}, {"what": "N", "bonded_sites": ["Hf", "Hf", "Hf", "Hf"], "nearest_vacancy_A": 2.6}, {"what": "N", "bonded_sites": ["Hf", "Hf", "Hf", "Hf"], "nearest_vacancy_A": 2.6}, {"what": "anion vacancy", "bonded_sites": ["Hf", "Hf", "Hf", "Hf"], "nearest_vacancy_A": 5.7}, {"what": "N", "bonded_sites": ["Hf", "Hf", "Hf", "Hf"], "nearest_vacancy_A": 2.6}, {"what": "anion vacancy", "bonded_sites": ["Hf", "Hf", "Hf", "Hf"], "nearest_vacancy_A": 5.7}]}, "non-polar orthorhombic (Pbcn)": {"search": "PET-MAD relaxed 347 starts, of which 331 kept this phase, and r²SCAN+rVV10 refined 18.", "r²SCAN+rVV10": {"a_b_c_A": [5.604, 4.974, 5.19], "volume_per_cation_site_A3": 36.17, "by_element": {"Hf": {"coordination": 5.7, "bond_A": 2.081, "bader_charge_e": 2.7}, "O": {"coordination": 2.9, "bond_A": 2.085, "bader_charge_e": -1.37}, "N": {"coordination": 3.1, "bond_A": 2.045, "bader_charge_e": -1.71}}}, "r²SCAN": {"a_b_c_A": [5.68, 4.955, 5.227]}, "PBEsol": {"a_b_c_A": [5.613, 4.972, 5.189]}, "gap_eV": {"r²SCAN+rVV10": 3.46, "r²SCAN": 3.49, "PBEsol": 3.22, "HSE06": 4.42}, "last_filled_and_first_empty_levels'_shifts_from_the_polar_phase_eV": {"HSE06": [-0.15, -0.56]}, "lowest_sites_found": [{"what": "anion vacancy", "bonded_sites": ["Hf", "Hf", "Hf"], "nearest_vacancy_A": 6.5}, {"what": "N", "bonded_sites": ["Hf", "Hf", "Hf"], "nearest_vacancy_A": 5.0}, {"what": "N", "bonded_sites": ["Hf", "Hf", "Hf"], "nearest_vacancy_A": 2.8}, {"what": "N", "bonded_sites": ["Hf", "Hf", "Hf"], "nearest_vacancy_A": 4.0}, {"what": "anion vacancy", "bonded_sites": ["Hf", "Hf", "Hf"], "nearest_vacancy_A": 6.5}, {"what": "N", "bonded_sites": ["Hf", "Hf", "Hf"], "nearest_vacancy_A": 2.8}]}}, "r²SCAN+rVV10_structure_of_the_polar_phase": {"cell_A": [[10.386, 0.0, 0.0], [0.0, 10.085, 0.0], [0.0, 0.0, 10.122]], "fractional_positions": {"Hf": "0.0111 0.0083 0.9984; 0.0167 0.0079 0.4974; 0.9832 0.2400 0.2407; 0.9936 0.2349 0.7532; 0.0239 0.5212 0.0042; 0.9981 0.5109 0.4977; 0.9833 0.7458 0.2527; 0.9908 0.7383 0.7481; 0.2324 0.0073 0.2485; 0.2367 0.0042 0.7501; 0.2535 0.2451 0.9898; 0.2648 0.2416 0.4946; 0.2341 0.5038 0.2555; 0.2416 0.5096 0.7599; 0.2710 0.7444 0.0030; 0.2574 0.7320 0.5093; 0.5114 0.0064 0.0009; 0.5159 0.0083 0.4997; 0.4802 0.2391 0.2469; 0.4815 0.2429 0.7461; 0.5210 0.5104 0.9981; 0.5161 0.5082 0.4979; 0.4828 0.7417 0.2555; 0.4900 0.7428 0.7476; 0.7322 0.0074 0.2529; 0.7398 0.0158 0.7535; 0.7482 0.2345 0.0027; 0.7756 0.2475 0.5032; 0.7393 0.5037 0.2475; 0.7439 0.5055 0.7414; 0.7673 0.7428 0.9997; 0.7626 0.7476 0.5032", "O": "0.1297 0.1443 0.1203; 0.1147 0.1429 0.3714; 0.1336 0.1479 0.6243; 0.1202 0.1250 0.8733; 0.0763 0.4049 0.1659; 0.1683 0.4024 0.4292; 0.1382 0.6417 0.1286; 0.1099 0.6416 0.3753; 0.1266 0.6503 0.8853; 0.0651 0.9109 0.1792; 0.1830 0.9055 0.4285; 0.0718 0.9054 0.6738; 0.1854 0.9064 0.9314; 0.3780 0.1048 0.1226; 0.3651 0.1048 0.3733; 0.3836 0.1062 0.6240; 0.3630 0.1105 0.8736; 0.3169 0.3421 0.1690; 0.4257 0.3459 0.4179; 0.3144 0.3444 0.6677; 0.4166 0.3532 0.9171; 0.3893 0.6028 0.1288; 0.3610 0.6054 0.3801; 0.3914 0.6061 0.6275; 0.3718 0.6081 0.8785; 0.3164 0.8392 0.1817; 0.4327 0.8385 0.4341; 0.3170 0.8343 0.6837; 0.4363 0.8402 0.9279; 0.6277 0.1385 0.1276; 0.6129 0.1448 0.3746; 0.6385 0.1500 0.6273; 0.6049 0.1435 0.8763; 0.5768 0.3980 0.1658; 0.6789 0.4059 0.4206; 0.5774 0.4040 0.6707; 0.6873 0.4037 0.9139; 0.6382 0.6385 0.1253; 0.6148 0.6421 0.3745; 0.6353 0.6434 0.6244; 0.6228 0.6462 0.8753; 0.5645 0.9069 0.1805; 0.6820 0.9128 0.4300; 0.5691 0.9131 0.6799; 0.6871 0.9155 0.9346; 0.8762 0.1024 0.1292; 0.8666 0.1104 0.3759; 0.8856 0.1026 0.6235; 0.8340 0.3540 0.1413; 0.9200 0.3538 0.3932; 0.8868 0.6116 0.1280; 0.8603 0.6115 0.3764; 0.8806 0.6231 0.6221; 0.8752 0.5958 0.8759; 0.8139 0.8404 0.1801; 0.9298 0.8443 0.4275; 0.8186 0.8459 0.6836; 0.9344 0.8378 0.9289", "N": "0.1189 0.3805 0.8801; 0.1282 0.6123 0.6321; 0.8707 0.1364 0.8778; 0.8734 0.3695 0.6543"}}, "notes_on_the_results": {"doubts": ["The cell that is listed as tetragonal is so only on average. It has distorted with the cell's own period, and only 58% of the Hf and Zr that could have eight bonds keep them. An undistorted tetragonal phase would lie higher.", "In LDA, the Pbcn phase relaxed to a structure nearer to the tetragonal phase. It ended 0.17 Å rms from the pure tetragonal phase, with 0 atoms over 0.7 Å from its sites, and 10% of the way to the antipolar phase."]}, "run_times": ["one phase's search with PET-MAD, and its r²SCAN+rVV10 relaxations in our DFT code, 10 runs (94 atoms): 1,126 to 5,388 s each on 8 vCPUs (AMD EPYC, Intel Xeon).", "tighter r²SCAN+rVV10 relaxations of the phases in our DFT code, 5 runs (94 atoms): 59 to 133 s each on 8 vCPUs (AMD EPYC, Intel Xeon).", "r²SCAN+rVV10 single points in our DFT code, with a search for lower electronic states and Bader charges (94 atoms): 5,291 s on 8 vCPUs (Intel Xeon).", "the phases, bands and saddle relaxed again in r²SCAN, in our DFT code, with steps from PET-MAD (94 atoms): 5,209 s on 8 vCPUs (Intel Xeon).", "tighter r²SCAN relaxations of the phases in our DFT code (94 atoms): 316 s on 8 vCPUs (AMD EPYC).", "r²SCAN single points in our DFT code, with a search for lower electronic states (94 atoms): 1,872 s on 8 vCPUs (Intel Xeon).", "the phases, bands and saddle relaxed again in PBEsol, in our DFT code, with steps from PET-MAD (94 atoms): 1,890 s on 8 vCPUs (Intel Xeon).", "tighter PBEsol relaxations of the phases in our DFT code (94 atoms): 669 s on 8 vCPUs (Intel Xeon).", "PBEsol single points in our DFT code, with a search for lower electronic states (94 atoms): 631 s on 8 vCPUs (Intel Xeon).", "the phases, bands and saddle relaxed again in LDA, in our DFT code, with steps from PET-MAD (94 atoms): 1,381 s on 8 vCPUs (Intel Xeon).", "tighter LDA relaxations of the phases in our DFT code (94 atoms): 364 s on 8 vCPUs (Intel Xeon).", "LDA single points in our DFT code, with a search for lower electronic states (94 atoms): 476 s on 8 vCPUs (Intel Xeon).", "HSE06 single points in our DFT code, with a search for lower electronic states (94 atoms): 78 s on one H100."]}